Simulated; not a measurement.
{"formula": "V2Ru5Ir", "space_group": "Amm2", "property": "orbital make-up of the electronic states", "method": {"name": "r²SCAN, with Löwdin's projections of the states", "program": "our DFT code", "known_error": "In our tests on 61 crystals, our DFT code and VASP agreed within 0.05 eV on a centre and 1 point on a share nine times in ten, but another choice of orbitals often changes a share by 10 to 60% of itself, and typically moves a centre by 0.1 eV, or by 0.3 for an early metal's d and 0.7 for a metal's p."}, "notes": ["Our DFT code projects the states on free atoms' orbitals, made orthogonal by Löwdin's method, and our own script averages over energy, so counts and shares are approximate.", "A shell's centre is the mean energy of the middle 80% of its filled states, over all its element's atoms, and its marks are the means around their 10% and 90% points. Its count includes its share of the bonds, so a formally empty shell has one too.", "Energies are from the Fermi level, and states are counted down to −12 eV, or −17 for V 3d. A shell may have gaps between its marks, so its centre is a mean and needn't be a level. Weight in a distant band can pull a mark far out, and the centre too.", "Densities of states are of both spins, and are converged to about 5%, except beside narrow peaks and in dips. Those at the Fermi level are averaged over about 0.1 eV, so beside a steep edge they take in its tail.", "The rest of the states lies in shells that aren't named, such as most elements' outer s, or in no orbital, as between the atoms. Most metals' empty p shells aren't projected on, so their neighbours' counts and shares take in part of that weight.", "These states are calculated without spin–orbit coupling, which would split Ir 5d.", "The remaining notes are on the crystal's structure and ground state.", "r²SCAN can give a metal moments that are too large, or that the real one lacks, and can choose the wrong order."], "caution": "The crystal's structure or ground state is in some doubt; see the notes after the results.", "values": {"filled_shells": {"V 3d": {"electrons_per_atom": 3.8, "centre_eV": -2.05, "lower_mark_eV": -5.0, "upper_mark_eV": -0.3}, "Ru 4d": {"electrons_per_atom": 7.2, "centre_eV": -2.91, "lower_mark_eV": -5.3, "upper_mark_eV": -0.7}, "Ir 5d": {"electrons_per_atom": 7.8, "centre_eV": -3.61, "lower_mark_eV": -5.5, "upper_mark_eV": -1.0}}, "states_at_the_fermi_level_per_eV_per_atom": 1.04, "mean_states_per_eV_per_atom_in_ranges_from_the_fermi_level": {"−1.5 to 0 eV": 1.21, "−0.3 to 0 eV": 1.27, "0 to 0.3 eV": 0.89, "0 to 1.5 eV": 0.76}, "shares_at_the_fermi_level_percent": {"Ru 4d": 59, "V 3d": 23, "Ir 5d": 8, "the rest": 9}, "states_at_the_fermi_level_per_eV_per_atom_of_its_element": {"V 3d": 0.97, "Ru 4d": 0.98, "Ir 5d": 0.65}}, "structure": {"cell": {"a": 4.25, "b": 5.414, "c": 9.392}, "sites": [["V", "2a", 0, 0, 0], ["V", "2b", 0.5, 0, 0.3324], ["Ru", "2a", 0, 0, 0.4963], ["Ru", "4d", 0, 0.2439, 0.2485], ["Ru", "4e", 0.5, 0.2449, 0.0832], ["Ir", "2b", 0.5, 0, 0.8349]], "relaxed_in": "r²SCAN", "starting_structure": "a calculated one from the Open Quantum Materials Database"}, "ground_state": {"method": "r²SCAN", "program": "our DFT code", "energy_above_hull_meV_per_atom": 45, "magnetic_order": "ferromagnetic"}, "notes_on_the_results": {"notes": ["Within 1.5 eV of the Fermi level the density of states, per eV and atom and averaged over about 0.1 eV, is highest (1.56) at the lower end of that range. Within 1.5 eV of the Fermi level it is lowest (0.53) at +0.85 eV.", "The remaining notes are on the crystal's structure and ground state.", "Another structure of this formula, one from Alexandria in space group Cm, lies 28 meV per atom below the crystal."]}, "run_times": {"this_property": ["Our DFT code, r²SCAN single point with density of states (8 atoms, 8×8×8 k-mesh, 3,136-point k-mesh for the density of states, spin-polarised): 2.3 min on 16 vCPUs (Intel Xeon)."]}}